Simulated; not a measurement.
{"material": "A free film of monoclinic (P2₁/c) HfO2 with (-101) faces, 8 layers of cations thick, at its crystal's own lattice, with 2 × (O replaced by 2 F) on each face of the cell", "series": ["A free film of monoclinic (P2₁/c) HfO2 with (-101) faces, 8 layers of cations thick, at its crystal's own lattice, with both faces ended alike. What changes is the ending.", "A free film of HfO2 with faces that come from the fluorite cube's {110}, 8 layers of cations thick, at its crystal's own lattice, with 2 × (O replaced by 2 F) on each face of the cell. What changes is the phase and its face.", "A free film of monoclinic (P2₁/c) HfO2 with (-101) faces, 8 layers of cations thick, at its crystal's own lattice, with n × (O replaced by 2 F) on each face of the cell. What changes is the number n.", "A free film of a compound in the phase monoclinic (P2₁/c) with (-101) faces, 8 layers of cations thick, at its crystal's own lattice, with 2 × (O replaced by 2 F) on each face of the cell. What changes is the compound."], "method": "Plane-wave PAW DFT in VASP 6.6.1, with static nuclei and a 600 eV cutoff, on a neutral periodic film of Hf16O28F8 with 14 Å of vacuum and a dipole correction. It was cut from the crystal's r²SCAN+rVV10 structure (indexed on a cell of 5.087, 5.183 and 5.249 Å at 90.0°, 99.3° and 90.0°), with a face of 5.183 × 6.693 Å at 90.0°. Energies are on a 2×1 k-mesh that is shifted off Γ. Levels are on a 2×2 one with Γ, which can miss a band's edge, and so are HSE06's energies, as differences from r²SCAN+rVV10's. One-shot HSE06 is HSE06's energy and levels on r²SCAN+rVV10's orbitals, without self-consistency. There is no vibrational energy, substrate or electrode. The learned potential PET-MAD, with an electrostatic term of ours, relaxed 692 arrangements of a face on 2 cuts of the crystal, with the inside held, and then 62 whole films. It also relaxed 1 start made from the forms that like films take at another thickness or strain, in a smaller cell or in a like compound. With steps from PET-MAD, r²SCAN+rVV10 relaxed 4 structures, and this is the lowest that keeps the phase. The others ended +0.05, +0.08 and +0.28 eV from it. No larger cell was searched, and no other phase unless this film or a like one fell into it. Every atom was free, with no symmetry. The other functionals' values are single points on that structure and on its crystal's. By our own marks, a film keeps its phase if at most a twentieth of its middle layers' bonds break, as few are new, and as vectors they lie within 0.42 Å of the crystal's on average. A bond that moves by over 1.2 Å counts as broken.", "known_errors": ["We have no measured energy for this sort of ending.", "The crystals' ionisation energies in HSE06, one-shot or self-consistent, against 9 from photoemission on oxides and GaN: 7% off on average (our mark is 10%), and 3 are too large in size; the changes between them are 71% off (mark 50%), and 24 of 27 go the right way. This missed our marks.", "A search with twice the effort, from another seed, found a lower form, by over 0.02 J/m², in 3 of 34 films with an ending or moved ions that keep their phase. The largest gain was 0.09 J/m², or 8% of their mean surface energy.", "The records give the forms so found, but a film with no such start may have missed as much.", "In PBEsol, Quantum ESPRESSO's energies for each area differ from VASP's by 1.1% on average, in 82 of our bare films.", "On average over the 348 of our bare HfO2 films that had both, one-shot HSE06 differs from self-consistent HSE06 by 0.3% in the energy for each area, +0.05 eV (+0.6%) in the ionisation energy and +0.13 eV (+2.5%) in the gap.", "Another code, our DFT code, with its own PAW files, puts the polar, antipolar and tetragonal crystals' r²SCAN+rVV10 energies over the monoclinic's within 2.1 meV per cation of VASP's, and within 3.5%."], "thickness_at_the_crystal's_density_nm": 1.57, "r²SCAN+rVV10_phase": "Of the 78 bonds that its middle has as cut, it has broken 0, and it has made 0 new. As vectors they lie 0.05 Å from the crystal's. The coordination there is 6.7. So it keeps its phase.", "energies": {"about": "The film's energy over that of its crystal and the gases, for the area of its two faces, so it's their mean. The cell takes up 8 HF and gives off 4 H2O, as free molecules at 0 K.", "surface_energy_J_per_m2": {"r²SCAN+rVV10": -0.335, "r²SCAN": -0.531, "PBEsol": -0.417, "LDA": -0.415, "one-shot HSE06": -0.507}, "the_compound's_usual_phase": "monoclinic (P2₁/c)", "the_film's_energy_over_that_phase's_crystal_and_the_gases_meV_per_cation": {"r²SCAN+rVV10": -90.7, "r²SCAN": -143.8, "PBEsol": -112.8, "LDA": -112.3, "one-shot HSE06": -137.2}, "coverage": "5.77 × (O replaced by 2 F) per nm²", "energy_of_the_change_from_the_bare_film_eV": {"for": "each (O replaced by 2 F)", "r²SCAN+rVV10": -2.366, "r²SCAN": -2.324, "PBEsol": -2.07, "LDA": -2.304, "one-shot HSE06": -2.143, "methods_agree_on_the_sign": "yes"}}, "r²SCAN+rVV10_stress": {"about": "The film's stress beyond its crystal's, as the mean of its two faces. It's positive where a face would shrink, and x is along the cell's first axis.", "surface_stress_N_per_m": {"xx": -0.99, "yy": -1.03, "xy": 0.0}}, "levels_eV": {"the_top's_vacuum_over_the_bottom's": {"r²SCAN+rVV10": 0.0, "r²SCAN": 0.0, "PBEsol": 0.0, "LDA": 0.0}, "about_the_edges": "Against the vacuum beside each face. The film's own edges are its last filled and first empty levels, wherever in the film they lie. The crystal's edges are those of the bulk, placed by the mean potential at the middle layers' cations, so they leave out surface states and confinement.", "the_film's_own_edges": {"r²SCAN+rVV10": {"top": {"ionisation_energy": 9.3, "electron_affinity": 4.61}, "bottom": {"ionisation_energy": 9.3, "electron_affinity": 4.61}, "gap": 4.69}, "one-shot HSE06": {"top": {"ionisation_energy": 10.04, "electron_affinity": 4.14}, "bottom": {"ionisation_energy": 10.04, "electron_affinity": 4.14}, "gap": 5.9}}, "the_crystal's_edges": {"r²SCAN+rVV10": {"top": {"ionisation_energy": 9.27, "electron_affinity": 4.72}, "bottom": {"ionisation_energy": 9.27, "electron_affinity": 4.71}, "gap": 4.55}, "one-shot HSE06": {"top": {"ionisation_energy": 10.01, "electron_affinity": 4.25}, "bottom": {"ionisation_energy": 10.01, "electron_affinity": 4.25}, "gap": 5.76}}, "change_in_the_crystal's_ionisation_energy_from_the_bare_film_as_the_faces'_mean": {"r²SCAN+rVV10": 2.23, "one-shot HSE06": 2.23, "methods_agree_on_the_sign": "yes"}}, "r²SCAN+rVV10_structure": {"about": "Coordinations are Hoppe's effective ones, with their weighted bond lengths. An anion's charge is Bader's, with its hydrogens'. A face's anions are those down to 1.2 Å under its outer layer of cations.", "space_group_within_0.05_A": "P2_1", "its_cut_leaves_two_like_faces": true, "the_crystal": {"coordination": 6.8, "bond_A": 2.125, "bader_charge_e": 2.65, "anions": ["4 O on 3 cations at 2.08 Å, -1.30 e", "4 O on 4 cations at 2.19 Å, -1.35 e"]}, "layers_of_cations_from_the_top": {"coordination": [5.8, 6.7, 6.7, 6.7, 6.7, 6.7, 6.7, 5.8], "bond_A": [2.045, 2.115, 2.122, 2.124, 2.124, 2.122, 2.115, 2.045], "bader_charge_e": [2.7, 2.66, 2.65, 2.65, 2.65, 2.65, 2.66, 2.7]}, "spacings_between_them_A": [1.974, 1.986, 1.97, 1.978, 1.97, 1.986, 1.975], "their_changes_from_the_crystal's_percent": [0.3, 0.9, 0.1, 0.5, 0.1, 0.9, 0.3], "each_face's_anions_and_any_foreign_ones_inside": {"top": ["2 F on 1 cation at 1.90 Å, -0.68 e", "1 F on 2 cations at 2.09 Å, -0.72 e", "1 F on 3 cations at 2.24 Å, -0.78 e", "3 O on 3 cations at 2.06 Å, -1.29 e"], "bottom": ["2 F on 1 cation at 1.90 Å, -0.68 e", "1 F on 2 cations at 2.09 Å, -0.72 e", "1 F on 3 cations at 2.24 Å, -0.78 e", "3 O on 3 cations at 2.07 Å, -1.29 e"]}, "cell_A": [[5.183, 0.0, 0.0], [0.0, 6.693, 0.0], [0.0, 0.0, 32.1]], "fractional_positions": {"F": "0.9878 0.1225 0.7816; 0.3004 0.6176 0.7492; 0.8120 0.8050 0.7405; 0.2524 0.2902 0.7085; 0.7522 0.2267 0.2915; 0.3125 0.7117 0.2594; 0.8006 0.8998 0.2508; 0.4865 0.3921 0.2184", "Hf": "0.9450 0.0942 0.7234; 0.0376 0.6098 0.7077; 0.5524 0.3495 0.6622; 0.4522 0.8675 0.6459; 0.9555 0.6102 0.6007; 0.0428 0.1266 0.5837; 0.5427 0.8700 0.5393; 0.4575 0.3873 0.5224; 0.9575 0.1296 0.4776; 0.0427 0.6470 0.4608; 0.5428 0.3904 0.4163; 0.4555 0.9067 0.3993; 0.9522 0.6493 0.3541; 0.0524 0.1673 0.3378; 0.5376 0.9070 0.2922; 0.4449 0.4225 0.2766", "O": "0.7884 0.3781 0.7144; 0.1628 0.9001 0.6892; 0.6545 0.0580 0.6818; 0.7377 0.6475 0.6570; 0.2529 0.5697 0.6524; 0.3340 0.1565 0.6256; 0.8338 0.3203 0.6196; 0.7570 0.9054 0.5962; 0.2412 0.8299 0.5886; 0.1642 0.4172 0.5642; 0.6638 0.5807 0.5589; 0.7417 0.1648 0.5345; 0.2580 0.0920 0.5269; 0.3371 0.6768 0.5024; 0.8373 0.8402 0.4976; 0.7579 0.4250 0.4731; 0.2418 0.3522 0.4655; 0.1637 0.9363 0.4411; 0.6643 0.0998 0.4358; 0.7412 0.6870 0.4114; 0.2571 0.6116 0.4038; 0.3338 0.1967 0.3804; 0.8341 0.3605 0.3744; 0.7528 0.9471 0.3476; 0.2377 0.8694 0.3430; 0.1544 0.4588 0.3181; 0.6628 0.6168 0.3107; 0.2882 0.1386 0.2856"}}, "run_times": ["a crystal's r²SCAN+rVV10 relaxation in VASP, with steps from PET-MAD (12 atoms): 473 s on 16 vCPUs (AMD EPYC).", "a search of the faces with the learned potential PET-MAD, 7 runs (48 to 52 atoms): 101 to 237 s each on 16 vCPUs (AMD EPYC).", "a film's r²SCAN+rVV10 relaxation in VASP, with steps from PET-MAD, 5 runs (48 to 52 atoms): 449 to 927 s each on 16 vCPUs (AMD EPYC, Intel Xeon).", "relaxations with the learned potential PET-MAD, 5 runs (48 to 52 atoms): 25 to 50 s each on 8 vCPUs (AMD EPYC, Intel Xeon).", "a film's single points in VASP, in r²SCAN+rVV10, r²SCAN, PBEsol and the LDA, with Bader's charges by critic2, 2 runs (48 to 52 atoms): 663 to 709 s each on 16 vCPUs (AMD EPYC, Intel Xeon).", "a film's one-shot HSE06 single point in VASP, after one in r²SCAN+rVV10, 2 runs (48 to 52 atoms): 652 to 701 s each on 16 vCPUs (AMD EPYC, Intel Xeon).", "a crystal's single points in VASP, in r²SCAN+rVV10, r²SCAN, PBEsol and the LDA, with Bader's charges by critic2 (12 atoms): 165 s on 8 vCPUs (Intel Xeon).", "a crystal's one-shot HSE06 single point in VASP, after one in r²SCAN+rVV10, 2 runs (12 atoms): 103 to 135 s each on 8 vCPUs (AMD EPYC, Intel Xeon).", "a crystal's single points in VASP, in r²SCAN+rVV10, r²SCAN, PBEsol and the LDA, with Bader's charges by critic2 (12 atoms): 176 s on 16 vCPUs (AMD EPYC).", "a film's HSE06 single point in VASP, after one in r²SCAN+rVV10 (48 atoms): 3,932 s on 32 vCPUs (AMD EPYC).", "a crystal's HSE06 single point in VASP, after one in r²SCAN+rVV10 (12 atoms): 998 s on 16 vCPUs (AMD EPYC).", "a molecule's r²SCAN+rVV10 relaxation in VASP, and its single points in the other functionals, 2 runs (2 to 3 atoms): 457 to 496 s each on 16 vCPUs (AMD EPYC)."]}